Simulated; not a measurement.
{"step": "Ge–H + H in a bond of the channel → bare Ge + H₂, in a cell of charge −1", "site": "a dangling bond on Ge, backed by two Si and one Ge", "place": "0.5 Å into the Si₀.₅Ge₀.₅ from interface 2, relaxed Si₀.₅Ge₀.₅(001) under SiO₂", "stack": "SiO₂ on relaxed Si₀.₅Ge₀.₅(001)", "series": ["H that takes the H off one passivated site (at H112, a dangling bond on Ge, backed by two Si and one Ge) in a stack of SiO₂ on relaxed Si₀.₅Ge₀.₅(001), by that H", "the step X–H + H in a bond of the channel → bare X + H₂, in a cell of charge −1 (X is the site's own atom), at the dangling bonds in a stack of SiO₂ on relaxed Si₀.₅Ge₀.₅(001)"], "model": "The clean cell has 212 atoms and is 11.1 × 11.1 Å in the plane. It repeats 18 Å of Si₀.₅Ge₀.₅ and 12 Å of amorphous SiO₂, with no vacuum. In the plane the Si₀.₅Ge₀.₅ has r²SCAN's lattice constant (a = 5.550 Å). The alloy is ordered, but its atoms that bond to the film's anions are all Si, and those that bear H are Ge. Its band edges are those of a 16-atom cell, which in r²SCAN lay within 0.06 eV (about 10% of the gap) of the mean of six random 64-atom ones. The film is one small, fully bonded network of about 2.2 g/cm³, which stands in for the glass. The channel's atoms with one, two and three bonds to O number 5, 2 and 1 at interface 1, and 4, 3 and 2 at interface 2. The cell is one of 48 networks that were annealed by switching bonds under a model of springs, with four H atoms on chosen sorts of site. The learned potential PET-MAD relaxed the lowest, and r²SCAN chose among eight for a low energy, a clean gap, a small field in the channel and a usual density. The cell was aged until 47 anneals and pushes with PET-MAD proposed nothing that r²SCAN put 0.01 eV lower. r²SCAN then relaxed its atoms and its period. A real interface has many local structures, and this is only one.", "method": "Plane-wave PAW DFT in our DFT code, with waves that fade out about a cutoff of 510 eV and end at 561, the one k-point (¼, ¼, ¼) and 0.01 eV of Gaussian smearing. A model of springs sketched routes for this step, with its possible partners and the sides from which they meet. A learned potential followed those, and proposed 2 routes. The meta-GGA r²SCAN took a single point at each one's top, and relaxed the ends of the lowest 1, with all atoms free in a fixed lattice. It ran a climbing-image nudged elastic band of five inner images on 1 of them. The screened hybrid HSE06 then relaxed that route's ends and band again. The values in the double range-separated hybrid HISS are single points on HSE06's structures. A charge's periodic images are removed by this study's own solution of Komsa and Pasquarello's model for layered dielectrics. A band edge is the bulk's in the same functional, lined up by the potential in its layer. Every functional's start, top and end were solved with a search for lower electronic states. This is one step at one site of one model, and another mechanism can be lower. The energies have no vibrations, tunnelling or temperature.", "known_errors": "Against 10 measured activation energies of H₂'s reaction with dangling bonds and of the H's loss, with zero-point terms, HSE06 was 0.35 eV off on average (16% of their size). That missed our marks, but beat predicting no change between like cases. The others' mean misses were: HISS 0.36 eV (17%), r²SCAN 0.39 eV (18%). At the Si and Ge of a channel, its barriers counted from H₂ in the gas were on average 0.33 eV too low (21%), and its energies to free an H atom 0.48 eV too high (18%). Some of the measured barriers count from H₂ dissolved in the oxide, which could move that first error by 0.1 eV (6%) either way. Those are all in Si, SiGe, SiC or SiO₂, and no other material's, passivant's or step's energy was checked. This stack's HSE06 barrier for electrons from Si₀.₅Ge₀.₅ into amorphous SiO₂, as a mean over its interfaces, is 0.82 eV (27%) under one laboratory's measurement. In 162 cases drawn at random, a wider search from another seed found a top over 0.1 eV lower in r²SCAN for 11, by up to 1.05 eV (65% of its barrier). In 124 cases, VASP's r²SCAN barrier on the same structures differed by 0.01 eV on average (0.9%). A site alone was relaxed once from the clean stack's structure, with no search for lower forms. ", "notes": ["In HSE06 and r²SCAN H214 starts on Si8 alone, and not midway in a bond.", "In HSE06 and r²SCAN an atom over 5 Å away moves by over 0.4 Å between the ends, so the energies may include a change in the stack itself."], "conventions": "The reaction energy is the end's less the start's. Each is this route's own local minimum, with the reactants or the products side by side, and their lowest form can lie well under it. Atoms keep their numbers in the clean stack, but for added ones and the site's own H, which follow those, and z runs across the layers. Each near atom is given in one periodic image, so a bond may cross the cell's edge. An IAO charge is an atom's charge in our DFT code's intrinsic atomic orbitals. This thin cell's gap is wider than the bulk's, so it can hold a carrier on atoms that it would leave in a thick layer.", "bonds_in_HSE06": {"broken": ["Ge5–H213", "Si8–H214"], "formed": ["Si8–Ge11", "H213–H214"]}, "barrier_eV": {"HSE06": 1.05, "HISS": 1.25, "r²SCAN": 0.99}, "reverse_barrier_eV": {"HSE06": 1.48, "HISS": 1.58, "r²SCAN": 1.39}, "reaction_energy_eV": {"HSE06": -0.43, "HISS": -0.33, "r²SCAN": -0.4}, "eV over the neutral dangling bond alone, H₂ in the gas and an electron at the conduction edge of Si₀.₅Ge₀.₅": {"start": {"HSE06": 0.0, "HISS": -0.07, "r²SCAN": 0.04}, "top": {"HSE06": 1.04, "HISS": 1.18, "r²SCAN": 1.03}, "end": {"HSE06": -0.43, "HISS": -0.4, "r²SCAN": -0.36}}, "agreement_of_the_functionals": {"spread_of_the_barrier": "0.26 eV, or 25% of HSE06's barrier", "all_give_the_reaction_energy_one_sign": true}, "paths": {"HSE06": {"distance_along_it_angstrom": [0.0, 1.26, 2.55, 3.9, 5.41, 7.1, 8.52], "uncorrected_energy_eV": [0.0, 0.11, 1.02, -0.03, -0.32, -0.41, -0.45], "lengths_angstrom": {"Ge5–H213": [1.52, 1.52, 1.74, 2.35, 2.63, 2.79, 2.98], "Si8–Ge11": [3.37, 3.15, 2.61, 2.41, 2.42, 2.42, 2.42], "Si8–H214": [1.48, 1.48, 1.73, 2.75, 3.64, 4.69, 5.43], "Si14–H214": [3.05, 2.95, 2.64, 3.36, 4.34, 5.1, 5.6], "H213–H214": [2.12, 2.04, 1.02, 0.75, 0.75, 0.75, 0.75]}}, "r²SCAN": {"distance_along_it_angstrom": [0.0, 1.05, 2.07, 3.67, 5.25, 6.86, 8.48], "uncorrected_energy_eV": [0.0, 0.21, 0.97, -0.06, -0.28, -0.37, -0.41], "lengths_angstrom": {"Ge5–H213": [1.52, 1.52, 1.75, 2.41, 2.81, 2.79, 3.03], "Si8–Ge11": [3.41, 3.06, 2.63, 2.42, 2.43, 2.42, 2.42], "Si8–H214": [1.48, 1.48, 1.74, 3.0, 3.57, 4.61, 5.48], "Si14–H214": [3.07, 2.88, 2.64, 3.61, 4.37, 5.06, 5.65], "H213–H214": [2.15, 1.88, 1.01, 0.74, 0.74, 0.75, 0.74]}}}, "hydrogen's_vibrations_in_r²SCAN": {"moving_atoms_with_all_others_held": ["H213", "H214"], "harmonic_modes_per_cm": {"start": [584, 650, 782, 883, 2145, 2212], "top": ["448i", 619, 897, 1057, 1273, 1450], "end": [129, 158, 252, 282, 288, 4368]}, "zero_point_energy_to_add_eV": {"barrier": {"H": -0.122, "D": -0.086}, "reverse_barrier": {"H": -0.011, "D": -0.008}, "reaction_energy": {"H": -0.11, "D": -0.078}}}, "rates": {"about": "Estimates as (kT/h) exp(−barrier/kT), with any zero-point term above, and with no entropy or tunnelling. They are for atoms that already lie as at that end, so the supply of a reactant isn't in them. A barrier under 0.15 eV has none, nor has a path with no top between its ends, or an end that is held or that lies over a dip. The isotope ratio is from the harmonic partition functions of the modes above. An error of 0.1 eV is a factor of 18 at 125 °C, and of 6 at 400 °C.", "forward at 125 °C": {"log10_per_second": {"HSE06": 1.2, "HISS": -1.4, "r²SCAN": 1.9}, "spread_in_decades": 3.3, "rate_over_that_with_D_for_every_moving_H": 3.2}, "forward at 400 °C": {"log10_per_second": {"HSE06": 6.2, "HISS": 4.7, "r²SCAN": 6.6}, "spread_in_decades": 1.9, "rate_over_that_with_D_for_every_moving_H": 2.1}, "reverse at 125 °C": {"log10_per_second": {"HSE06": -5.7, "HISS": -6.9, "r²SCAN": -4.5}, "spread_in_decades": 2.4, "rate_over_that_with_D_for_every_moving_H": 2.8}, "reverse at 400 °C": {"log10_per_second": {"HSE06": 2.1, "HISS": 1.4, "r²SCAN": 2.8}, "spread_in_decades": 1.4, "rate_over_that_with_D_for_every_moving_H": 2.4}}, "electrons_in_HSE06": {"gap of Si₀.₅Ge₀.₅, eV": 0.93, "start": {"iao_charges": {"H213": -0.03, "H214": -0.15, "Ge5": -0.09, "Si8": 1.12, "Si14": -0.05}}, "top": {"iao_charges": {"H213": 0.06, "H214": -0.17, "Ge5": -0.23, "Si8": 1.03, "Si14": -0.04}, "localised orbitals over the valence edge of Si₀.₅Ge₀.₅": [{"eV": 0.07, "spin": "both", "filling": 1.0, "largest_shares": {"Ge5": 0.16, "Si14": 0.11, "H214": 0.09, "Ge11": 0.07}}]}, "end": {"iao_charges": {"H213": 0.01, "H214": -0.02, "Ge5": -0.29, "Si8": 1.05, "Si14": -0.04}, "localised orbitals over the valence edge of Si₀.₅Ge₀.₅": [{"eV": 0.09, "spin": "both", "filling": 1.0, "largest_shares": {"Ge5": 0.38, "Si4": 0.08, "Ge13": 0.07, "Si14": 0.06}}]}}, "ends_in_HSE06": {"start": [{"atom": "H213", "bonds_angstrom": {"Ge5": 1.523}}, {"atom": "H214", "bonds_angstrom": {"Si8": 1.478}}, {"atom": "Ge5", "bonds_angstrom": {"H213": 1.523, "Si4": 2.408, "Ge13": 2.423, "Si14": 2.424}, "bond_angles_degrees": [104.1, 104.8, 109.5, 109.8, 111.3, 117.4]}, {"atom": "Si8", "bonds_angstrom": {"H214": 1.478, "O207": 1.629, "O144": 1.635, "Si14": 2.319}, "bond_angles_degrees": [103.5, 104.9, 105.7, 111.4, 112.3, 117.7]}, {"atom": "Si14", "bonds_angstrom": {"Si8": 2.319, "Si23": 2.363, "Ge5": 2.424, "Ge22": 2.426}, "bond_angles_degrees": [89.1, 102.8, 103.2, 106.9, 122.7, 133.7]}], "end": [{"atom": "H213", "bonds_angstrom": {"H214": 0.746}}, {"atom": "H214", "bonds_angstrom": {"H213": 0.746}}, {"atom": "Ge5", "bonds_angstrom": {"Si14": 2.471, "Si4": 2.483, "Ge13": 2.54}, "bond_angles_degrees": [91.4, 100.2, 101.2]}, {"atom": "Si8", "bonds_angstrom": {"O207": 1.641, "O144": 1.642, "Si14": 2.32, "Ge11": 2.417}, "bond_angles_degrees": [104.4, 106.8, 107.3, 108.1, 109.0, 120.2]}, {"atom": "Si14", "bonds_angstrom": {"Si8": 2.32, "Si23": 2.332, "Ge22": 2.428, "Ge5": 2.471}, "bond_angles_degrees": [95.3, 104.3, 108.4, 110.3, 115.9, 120.3]}]}, "near_atoms_in_HSE06_angstrom": {"start": {"H214": [-0.08, 0.33, -0.55], "H213": [-2.11, 0.9, -0.41], "Si8": [0.38, -0.79, 0.3], "O144": [1.98, -0.52, 0.46], "O207": [0.09, -2.14, -0.57], "Ge5": [-2.7, 0.32, 0.87], "Si14": [-0.94, -0.67, 2.2], "O157": [-0.64, 2.89, 0.08], "O175": [1.69, 2.02, -1.97], "Si1": [2.99, 0.61, 1.09], "Si136": [0.99, -3.02, -1.57], "Ge22": [0.44, 0.61, 3.73], "Si121": [3.18, 1.4, -1.72], "O170": [0.4, -2.78, -3.07], "O200": [2.54, -2.52, -1.58], "Si126": [-1.21, 3.86, -1.11], "Ge11": [1.83, -3.28, 2.06], "Si4": [-4.21, -1.39, 0.11], "O161": [-2.46, 3.2, -1.87], "O147": [0.28, -0.59, -4.58], "Ge13": [-3.62, 2.07, 2.28], "O191": [-4.2, -1.5, -1.55], "O111": [-3.76, -2.84, 0.69], "Si23": [-2.08, -2.29, 3.5], "O110": [5.41, -1.15, 0.75], "Si142": [-0.03, 0.32, -5.87], "O168": [-4.74, 3.45, -0.56], "O192": [-1.62, 0.55, -5.86], "Ge18": [-5.05, 0.63, 3.6], "O187": [-4.5, -1.11, -4.27], "Si140": [-2.76, 1.55, -6.36]}, "top, those over 0.1 Å from the start": {"H214": [0.0, 0.0, 0.0], "H213": [-0.96, 0.33, -0.12], "Si8": [0.66, -1.38, 0.82], "O144": [2.13, -0.69, 0.56], "O207": [0.14, -2.33, -0.41], "Ge5": [-2.49, 0.32, 0.71], "Si14": [-1.0, -0.73, 2.33], "O175": [1.63, 1.95, -2.02], "Si121": [3.12, 1.33, -1.79], "O170": [0.31, -2.52, -2.99], "O147": [0.51, -0.32, -4.55], "Ge13": [-3.52, 2.03, 2.18], "Si23": [-2.15, -2.3, 3.58], "O110": [5.5, -1.11, 0.75], "Si142": [0.01, 0.4, -5.91]}, "end, those over 0.1 Å from the start": {"H214": [-1.91, 0.11, -3.22], "H213": [-1.93, 0.32, -2.5], "Si8": [0.76, -1.74, 1.13], "O144": [1.81, -0.58, 0.64], "O207": [0.15, -2.36, -0.27], "Ge5": [-2.3, 0.37, 0.46], "O175": [1.6, 1.97, -2.1], "Si121": [3.07, 1.3, -1.85], "O170": [0.28, -2.42, -2.86], "Ge11": [2.07, -3.45, 2.23], "Si4": [-4.07, -1.34, 0.11], "O147": [0.6, -0.31, -4.54], "Ge13": [-3.43, 1.92, 2.13], "O110": [5.52, -1.07, 0.74], "Si142": [0.08, 0.42, -5.87], "O192": [-1.53, 0.46, -5.85], "Ge18": [-4.99, 0.7, 3.55], "Si140": [-2.66, 1.49, -6.33]}}, "run_times": ["r²SCAN relaxation in our DFT code (212 atoms): 49 s on 16 vCPUs (AMD EPYC).", "r²SCAN single point with a search for lower states in our DFT code, 2 runs (211 to 212 atoms): 142 to 291 s each on 16 vCPUs (AMD EPYC, Intel Xeon 6975P-C).", "sketches of the reaction's routes from a model of springs: 5 s on 2 vCPUs (AMD EPYC).", "searches for saddles and their ends with a learned potential, and not DFT (213 atoms): 141 s on one shared H100.", "r²SCAN single point in our DFT code, 2 runs (213 atoms): 54 to 70 s each on 16 vCPUs (Intel Xeon 6975P-C).", "r²SCAN relaxation of a reaction's end in our DFT code, 3 runs (211 to 213 atoms): 154 to 275 s each on 16 vCPUs (AMD EPYC, AMD EPYC 9755, Intel Xeon 6975P-C).", "r²SCAN elastic band in our DFT code (213 atoms): 51 s on one H100.", "r²SCAN single point with a search for lower states in our DFT code, 3 runs (213 atoms): 11 s each on one H100.", "HSE06 relaxation in our DFT code (212 atoms): 384 s on 16 vCPUs (AMD EPYC).", "HSE06 single point with a search for lower states in our DFT code, 5 runs (211 to 213 atoms): 33 to 36 s each on one H100.", "HSE06 relaxation of a reaction's end in our DFT code, 2 runs (213 atoms): 16 to 17 s each on one H100.", "HSE06 elastic band in our DFT code (213 atoms): 107 s on one H100.", "HSE06 relaxation of a reaction's end in our DFT code (211 atoms): 952 s on 16 vCPUs (Intel Xeon 6975P-C).", "HISS single point with a search for lower states in our DFT code, 4 runs (211 to 213 atoms): 47 to 48 s each on one H100.", "HISS single point with a search for lower states in our DFT code (212 atoms): 56 s on one H200.", "r²SCAN displacements of hydrogen in our DFT code, 3 runs (213 atoms): 497 to 518 s each on 16 vCPUs (AMD EPYC 9755, Intel Xeon 6975P-C)."]}